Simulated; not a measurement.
{"film": "amorphous In–Ga–Zn oxide (In:Ga:Zn = 3:2:1)", "defect": "one added H", "method": "Plane-wave PAW DFT in VASP 6.6.1, with the potentials In_d, Ga_d_GW, Zn, O and H, at 450 eV, in a periodic amorphous cell of about 72 metal atoms, made self-consistent at the one k-point (¼, ¼, ¼). Each run begins with a rough one in PBEsol, which in a charged cell gives a BRMIX warning, as it starts from neutral atoms. Every run is a single point at a structure that r²SCAN relaxed in our DFT code, in a cell that a learned potential had quenched. A defect's structure is a minimum from a search about one site. It needn't be the lowest there, nor its charge the stable one. The cell has one defect for about 100 O, and a uniform background cancels any charge. Its O are matched to the perfect film's by the least movement, which also names any vacant site, and a distance from the defect is from the nearest of that site and its H. The O K edge is the absorption of X-rays by one O's 1s electron, in the dipole approximation, as the mean of three polarisations. The cell is made self-consistent, without spin, with a whole 1s electron or half of one taken from that O and from the cell, in the meta-GGA r²SCAN or LAK. With that density held, the empty levels are found at four special k-points. A line's energy is its level, plus the cost in total energy of the whole hole in the same functional, plus one constant for each method, which puts crystalline ZnO's highest peak at 537.6 eV, the median of seven published spectra, which span 1.1 eV. Lines are Gaussians, 1 eV wide at half height, and there are no vibrations or excitations of a second electron. Everything is for 528 to 548 eV. The edge is where the cross-section first reaches 0.25 Mb, the mean energy is weighted by it, and a peak is a maximum that stands out by 3% of the highest. An initial-state shift is the depth of r²SCAN's 1s level with no hole, less the mean in the perfect cell. For that, the levels of the half of the atoms that lie furthest from the defect are aligned with the perfect cell's. The O is the hydroxyl's, or at a vacancy the one within 4 Å whose level the vacancy changes most, up or down. It's compared with the O at the same site of the perfect film. A film's spectrum would be the mean over all its O. The initial-state shifts aren't corrected for the charged defect's periodic images or background. In, Ga and Zn count as bonded to O within 2.65, 2.35 and 2.5 Å, and to H within 2.45, 2.2 and 2.25, and H to O within 1.3.", "film's_making": "The film is modelled by 8 cubic, periodic and stoichiometric cells of 174 atoms, with no surface and no hydrogen of their own. A learned potential cooled each from a melt, at 10 K/ps from 1,900 to 700 K, at no pressure. r²SCAN relaxed the cells to zero pressure, though a cube keeps a shear stress of about 1 GPa, and aged them: it put a vacancy (neutral, and +2) or a proton at each O, or a hydride beside each metal atom, relaxed, undid that and relaxed again, and kept any form that was over 0.04 eV lower with no O–O or metal–metal bond. A wider search can still find lower ones. A sputtered or ALD film isn't made so, and its structure may differ.", "known_errors": "At three sites in r²SCAN with a whole hole, a 3×3×3 mesh in place of the four k-points changed the cross-section by 1% on average, and moved the edge and peaks by at most 0.1 eV, though a faint peak can come or go. No larger cell was tried, and no second code has repeated a spectrum.", "lab_check": "Six measured peaks of crystalline β-Ga₂O₃, In₂O₃ and Mg(OH)₂ were compared with our nearest ones. On the scale that we had fixed beforehand, from the highest peaks of ZnO and MgO, r²SCAN's with a whole hole were 1.0 eV off on average, or 30% of the peaks' spacing, which misses our bar of 15%. That matched different peaks of MgO, so after seeing the spectra we set the scale here on ZnO alone. On it the miss is 0.5 eV (15%) with a whole hole in either functional, which is no fresh test. Half a hole does as well on the oxides, but gives no separate first peak in the hydroxide. The heights weren't checked, and we found no measured spectrum of a film like these or of a defect.", "series": "O K edges: added H atoms in amorphous In–Ga–Zn oxide (In:Ga:Zn = 3:2:1)", "cell": {"name": "cell 5, site 117", "atoms_with_no_defect": "In36 Ga24 Zn12 O102", "side_Å": 12.98, "film's_density_g/cm³": 6.15}, "charge": "+1", "hydrogen_is": "a hydroxyl", "atoms_within_4_Å_of_the_defect_or_described_below,_by_their_numbers_in_this_cell,_xyz_in_Å": "H 174: 0.00 0.00 0.00; O 85: 0.69 -0.48 0.50; O 130: -1.50 0.95 -0.30; Ga 45: -1.25 1.42 1.58; In 0: 1.93 0.86 1.58; O 83: 0.94 0.84 -2.37; In 30: -1.09 0.46 -2.46; In 29: -0.16 -1.53 2.31; In 11: -2.60 -0.99 0.31; O 74: -1.80 -0.18 2.20; Ga 47: 2.69 -0.48 -0.97; O 104: -1.14 -2.60 0.62; O 91: 1.64 -1.86 -1.59; Zn 67: 0.22 -2.87 -0.77; O 102: 0.33 2.25 1.96; O 120: -2.23 -1.13 -1.79; O 117: 2.77 1.32 -0.44; Zn 70: 1.40 2.49 -1.35; O 143: 1.23 -0.15 3.26; O 172: -0.20 3.44 -0.64; O 113: 3.35 -0.94 0.75; In 17: -2.32 2.90 -0.78", "about_this_form": ["A wider search in r²SCAN has since found a lower form at this site and charge."], "O": "atom 85", "is": "a hydroxyl's O", "neighbours_(and_how_many_O_each_metal_has)": "In at 2.12 Å (6 O), In at 2.26 Å (6 O); H at 0.976 Å", "from_the_defect_Å": 0.98, "in_the_perfect_film": "Ga at 1.94 Å (5 O), Ga at 2.08 Å (6 O), In at 2.14 Å (6 O), In at 2.29 Å (6 O)", "moved_from_there_Å": 0.45, "initial-state_shift_in_r²SCAN_eV": 0.5, "of_which_the_change_from_the_perfect_film_eV": 0.65, "absorption_in_the_perfect_film": {"cross-section_in_Mb_at_every_0.5_eV_from_528_eV": {"r²SCAN, whole hole": "0.00 0.00 0.00 0.00 0.00 0.01 0.02 0.06 0.13 0.24 0.43 0.73 0.98 1.09 1.03 0.83 0.68 0.71 0.86 0.94 0.90 0.94 1.01 0.89 0.78 0.69 0.59 0.53 0.46 0.37 0.31 0.27 0.27 0.29 0.29 0.28 0.27 0.26 0.27 0.27 0.25", "r²SCAN, half a hole": "0.00 0.00 0.00 0.00 0.01 0.02 0.05 0.10 0.16 0.25 0.42 0.66 0.87 1.03 1.09 0.83 0.61 0.67 0.89 1.01 1.02 1.18 1.34 1.26 1.07 0.92 0.84 0.77 0.64 0.51 0.42 0.38 0.38 0.37 0.35 0.33 0.32 0.32 0.32 0.30 0.29", "LAK, whole hole": "0.00 0.00 0.00 0.00 0.00 0.01 0.02 0.06 0.12 0.22 0.39 0.68 0.94 1.06 1.02 0.83 0.69 0.70 0.82 0.90 0.87 0.89 0.95 0.87 0.77 0.69 0.58 0.51 0.46 0.37 0.31 0.28 0.27 0.29 0.30 0.29 0.27 0.26 0.26 0.26 0.24"}, "peaks_in_eV_(and_Mb)": {"r²SCAN, whole hole": "534.6 (1.09), 537.5 (0.94), 538.9 (1.01)", "r²SCAN, half a hole": "534.8 (1.11), 539.0 (1.35)", "LAK, whole hole": "534.6 (1.07), 537.6 (0.90), 539.0 (0.95)"}, "edge_eV": {"r²SCAN, whole hole": 532.55, "r²SCAN, half a hole": 532.5, "LAK, whole hole": 532.61}, "mean_energy_eV": {"r²SCAN, whole hole": 538.53, "r²SCAN, half a hole": 538.91, "LAK, whole hole": 538.57}}, "absorption_with_the_defect": {"cross-section_in_Mb_at_every_0.5_eV_from_528_eV": {"r²SCAN, whole hole": "0.00 0.00 0.00 0.00 0.00 0.00 0.00 0.01 0.03 0.06 0.14 0.26 0.44 0.68 0.86 0.95 1.13 1.23 1.01 0.83 0.82 0.88 0.96 1.01 0.98 0.87 0.73 0.58 0.50 0.46 0.42 0.36 0.32 0.30 0.33 0.37 0.39 0.40 0.36 0.33 0.33", "r²SCAN, half a hole": "0.00 0.00 0.00 0.00 0.00 0.00 0.01 0.02 0.04 0.08 0.15 0.24 0.40 0.57 0.66 0.74 0.88 0.94 0.89 0.80 0.79 0.89 1.01 1.12 1.19 1.22 1.14 0.95 0.82 0.75 0.63 0.50 0.41 0.41 0.44 0.47 0.49 0.45 0.41 0.40 0.38", "LAK, whole hole": "0.00 0.00 0.00 0.00 0.00 0.00 0.00 0.01 0.02 0.05 0.12 0.22 0.37 0.60 0.82 0.97 1.14 1.26 1.06 0.85 0.81 0.85 0.91 0.95 0.95 0.86 0.74 0.60 0.49 0.45 0.42 0.37 0.34 0.32 0.33 0.36 0.38 0.39 0.38 0.34 0.32"}, "peaks_in_eV_(and_Mb)": {"r²SCAN, whole hole": "536.4 (1.24), 539.6 (1.01), 546.4 (0.40)", "r²SCAN, half a hole": "536.5 (0.94), 540.4 (1.23), 546.0 (0.49)", "LAK, whole hole": "536.4 (1.26), 539.7 (0.96), 546.6 (0.39)"}, "edge_eV": {"r²SCAN, whole hole": 533.48, "r²SCAN, half a hole": 533.52, "LAK, whole hole": 533.61}, "mean_energy_eV": {"r²SCAN, whole hole": 539.36, "r²SCAN, half a hole": 540.01, "LAK, whole hole": 539.42}}, "change_from_the_perfect_film_eV": {"edge": {"r²SCAN, whole hole": 0.92, "r²SCAN, half a hole": 1.02, "LAK, whole hole": 1.0}, "mean energy": {"r²SCAN, whole hole": 0.84, "r²SCAN, half a hole": 1.1, "LAK, whole hole": 0.85}}, "run_times": ["r²SCAN ground state, with core levels and field gradients, in VASP, 2 runs (174 to 175 atoms): 596 to 626 s each on 16 vCPUs (Intel Xeon).", "r²SCAN single point with a core hole, and its absorption at that density, in VASP, 2 runs (174 to 175 atoms): 2,341 to 2,784 s each on 16 vCPUs (AMD EPYC).", "r²SCAN single point with half a core hole, and its absorption at that density, in VASP, 2 runs (174 to 175 atoms): 1,545 to 2,247 s each on 16 vCPUs (Intel Xeon).", "LAK single point with a core hole, and its absorption at that density, in VASP, 2 runs (174 to 175 atoms): 2,793 to 3,979 s each on 16 vCPUs (AMD EPYC).", "LAK ground state, with core levels and field gradients, in VASP, 2 runs (174 to 175 atoms): 1,042 to 1,084 s each on 16 vCPUs (AMD EPYC, Intel Xeon)."]}